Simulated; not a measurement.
{"formula": "Tl2(SeH)I", "space_group": "P2_1/m", "property": "electric field gradients and quadrupole couplings", "method": {"name": "r²SCAN+rVV10", "program": "dft", "known_error": "In our tests on 74 crystals, 83 quadrupole couplings of various elements lay typically 10% from the measured ones, and within 25% four times in five, though small ones can be far off."}, "notes": ["The gradients are for atoms at rest. Vzz is the tensor's principal value of largest size. A coupling is the size of eQVzz/h, for the isotope's tabulated quadrupole moment Q (Stone, IAEA, INDC(NDS)-0833, 2021). A site's number counts its element's sites in the structure's order.", "Spin–orbit coupling is left out, which can move the gradients at and beside Tl and I. In our tests it moved some heavy elements' by next to nothing, and Bi's in Bi₂Se₃ by over half.", "We haven't compared a gradient at Tl1 and Tl2 with measurement, so the known error doesn't cover it.", "Our tests had no ²H.", "The remaining notes are on the crystal's structure and ground state.", "Without spin–orbit coupling, the gap in r²SCAN+rVV10 of a halide of Tl or Pb is typically about 10% too narrow.", "With spin–orbit coupling a gap in r²SCAN+rVV10 is usually too narrow, so it needn't be nearer the real one than the gap without."], "values": {"sites": {"Tl1": {"Vzz_1e21_V_per_m2": 4.89, "asymmetry": 0.15}, "Tl2": {"Vzz_1e21_V_per_m2": 10.5, "asymmetry": 0.17}, "H": {"Vzz_1e21_V_per_m2": 1.69, "asymmetry": 0.01, "isotope": "2H", "quadrupole_coupling_size_MHz": 0.117, "highest_NQR_line_MHz": 0.088}, "Se": {"Vzz_1e21_V_per_m2": 34.4, "asymmetry": 0.08}, "I": {"Vzz_1e21_V_per_m2": 8.0, "asymmetry": 0.56, "Vzz_axis": "at 52° to the line to its nearest atom, an H", "isotope": "127I", "quadrupole_coupling_size_MHz": 133, "highest_NQR_line_MHz": 37.9}}}, "structure": {"cell": {"a": 6.687, "b": 4.85, "c": 9.454, "beta": 108.09}, "sites": [["Tl", "2e", 0.2109, 0.25, 0.0595], ["Tl", "2e", 0.2252, 0.25, 0.4993], ["H", "2e", 0.9355, 0.25, 0.7079], ["Se", "2e", 0.7127, 0.25, 0.7028], ["I", "2e", 0.7289, 0.25, 0.2008]], "relaxed_in": "r²SCAN+rVV10", "starting_structure": "a calculated one from the Alexandria database"}, "ground_state": {"method": "r²SCAN+rVV10", "program": "dft", "energy_above_hull_meV_per_atom": 14, "magnetic_order": "none"}, "notes_on_the_results": {"notes": ["By Löwdin's projections, I's p orbital along the axis of Vzz holds 1.71 electrons, and the two across it 1.77 each on average. These counts move charge from anions to cations, so they compare only between sites with like neighbours, and to about 0.03 electron. In our tests an imbalance of under 0.2 electron followed the gradient poorly."]}, "run_times": {"this_property": ["r²SCAN+rVV10 single point with electric field gradients (10 atoms, 120 k-points): 31 s on 4 vCPUs (Intel Xeon).", "r²SCAN+rVV10 single point (10 atoms, 120 k-points): 39 s on 4 vCPUs (Intel Xeon).", "Together these used 4.7 vCPU-minutes."]}}